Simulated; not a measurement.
{"material": "amorphous In₇₁Ga₂₉ oxide", "nominal_atomic_percent": {"Ga": 11.6, "In": 28.4, "O": 60.0}, "how_its_cells_were_made": "The learned potential PET-MAD-S 1.6 cooled 6 melts of about 100 atoms (starting temperature 3300 to 4000 K) at 73 to 220 K/ps, with its pressure corrected to DFT's, to 45% of their starting temperature, and then to 300 K in a few ps. VASP, in r²SCAN+rVV10 without spin, then relaxed each glass's atoms and volume at 0 K. Springs kept the hot anions from pairing. So fast a quench leaves more disorder than a real glass has, and the composition may really crystallise or unmix.", "cell": "Number 2 of 6. One cell's values scatter about the glass's.", "atoms_in_the_cell": {"Ga": 11, "In": 29, "O": 60}, "structure": {"method": "A learned potential's quench, last relaxed in r²SCAN+rVV10 by our DFT code.", "cubic_cell_side_angstrom": 11.027, "positions_angstrom": {"Ga": [[3.17, 5.81, 9.97], [5.16, 1.86, 3.68], [1.35, 6.14, 4.82], [10.1, 8.33, 10.47], [5.6, 7.54, 4.28], [5.46, 8.22, 10.39], [4.73, 10.53, 5.39], [2.23, 8.6, 10.52], [8.54, 2.16, 3.67], [2.3, 0.24, 2.97], [7.29, 1.24, 6.43]], "In": [[10.89, 2.34, 1.89], [7.09, 4.92, 6.84], [10.85, 9.34, 2.33], [6.44, 5.36, 10.26], [3.37, 1.58, 0.53], [0.96, 6.69, 7.67], [6.23, 0.04, 9.55], [9.57, 9.3, 7.54], [8.3, 10.92, 1.24], [9.33, 5.6, 9.09], [6.78, 4.97, 3.41], [3.41, 6.89, 2.14], [1.65, 9.57, 5.42], [10.45, 0.84, 5.56], [0.16, 0.23, 10.2], [8.23, 6.96, 1.47], [8.01, 9.81, 4.54], [8.49, 2.46, 9.11], [4.5, 2.92, 8.6], [9.2, 6.9, 4.58], [0.94, 3.37, 9.56], [2.2, 2.52, 5.53], [9.97, 3.93, 5.79], [6.85, 2.83, 0.88], [0.37, 5.79, 1.32], [2.84, 0.23, 8.32], [6.49, 7.95, 7.23], [5.0, 10.09, 1.98], [4.26, 4.83, 5.41]], "O": [[6.76, 2.88, 3.55], [3.11, 10.69, 1.3], [1.49, 0.7, 4.69], [9.12, 8.93, 1.12], [9.62, 9.92, 9.59], [4.38, 0.94, 9.61], [5.48, 3.49, 10.37], [8.21, 4.16, 10.24], [0.68, 8.39, 0.51], [6.09, 9.86, 0.23], [2.49, 5.76, 0.68], [4.11, 0.17, 3.75], [1.91, 1.9, 2.16], [5.15, 1.74, 1.73], [8.38, 10.76, 6.51], [8.81, 4.03, 7.6], [2.18, 7.21, 9.26], [10.61, 0.23, 1.2], [0.22, 3.86, 0.51], [0.18, 10.27, 6.72], [10.2, 3.12, 3.74], [1.57, 6.43, 3.07], [2.89, 4.18, 9.21], [2.24, 4.77, 5.7], [3.38, 10.12, 6.54], [3.17, 1.95, 7.29], [7.63, 1.13, 10.65], [4.83, 6.5, 9.6], [0.21, 4.98, 8.51], [10.27, 7.59, 8.55], [5.61, 6.52, 5.93], [5.34, 3.93, 6.96], [5.87, 0.96, 5.35], [5.97, 9.14, 5.36], [1.62, 9.52, 3.32], [7.26, 7.2, 3.46], [4.79, 5.79, 3.56], [1.81, 7.55, 5.96], [8.55, 2.26, 5.61], [9.3, 0.4, 3.86], [8.62, 2.04, 1.79], [6.96, 10.44, 2.82], [5.79, 9.16, 8.72], [9.87, 8.82, 4.11], [1.69, 9.97, 9.41], [4.44, 8.38, 3.14], [9.79, 6.54, 10.95], [1.86, 1.57, 10.1], [6.91, 7.27, 11.0], [8.12, 5.07, 5.03], [0.31, 2.53, 6.41], [9.79, 6.21, 2.63], [6.97, 4.93, 1.4], [10.74, 5.9, 5.67], [3.92, 3.0, 4.41], [3.82, 8.25, 0.37], [7.37, 6.31, 8.37], [8.36, 8.08, 6.24], [6.79, 1.61, 8.14], [10.42, 1.89, 9.22]]}}, "density": {"method": "The volume that VASP's r²SCAN+rVV10 gave after the learned potential's quench.", "known_error": "It was 4% from the measured density (root mean square) in 45 oxide glasses and dense films.", "g_per_cm3": 6.26}, "thermal_conductivity": {"method": "Calculated by the harmonic theory of Allen and Feldman, in r²SCAN+rVV10 without spin, by our plane-wave PAW DFT code. That relaxed the cell's atoms again at its volume, to 0.003 eV/Å, and found its force constants by perturbation theory, at 500 eV and Γ. They were interpolated to 4×4×4 wavevectors, with the long-ranged forces of the Born charges. A mode's diffusivity sums its couplings to the others by the heat flux, and we gave that sum's delta function a Gaussian's standard deviation of 1 meV, which is four spacings of the lower half of the modes. The modes have Bose–Einstein statistics, and the structure is frozen at every temperature. Anharmonicity, the long free paths of sound waves, any electrons' heat and a film's interfaces are left out.", "known_error": "It usually reads low, and it failed its check on films. For about 55 bulk oxide glasses at room temperature, it gave a median 0.8 of the measured value, and 0.65 to 1.1 for eight in ten. About a quarter of those were measured as diffusivities, which we multiplied by our own heat capacities. For 19 oxide and nitride films the median was 0.8 too, but that range was 0.5 to 1.6, and it predicted the changes between one laboratory's films no better than assuming none. In–Zn and In–Ga–Zn oxides read 0.45 to 0.75, and no oxide of Hf or Zr could be checked. Other temperatures are nearly unchecked, and the cold values can be much lower still, as Si₃N₄'s was at 100 K.", "at_300_k_w_per_m_k": 0.732, "along_x_y_and_z_at_300_k_w_per_m_k": [0.736, 0.77, 0.689], "by_temperature_w_per_m_k": {"100 K": 0.416, "150 K": 0.541, "200 K": 0.628, "250 K": 0.689, "300 K": 0.732, "400 K": 0.783, "500 K": 0.811, "600 K": 0.828}}, "dielectric_response": {"method": "Perturbation theory in r²SCAN+rVV10 by our DFT code, on a shifted 2×2×2 mesh, with the ions' part from the harmonic modes at Γ. One soft mode can dominate that part in a cell.", "known_error": "These weren't themselves checked against measurements. In 356 oxide cells both constants were a median 2% above those of a method in VASP, whose static constant erred by about 25% against measured oxides. That one was 1.6 to 1.8 times too high for five of nine films with much La or Zr, and only 0.4 to 0.6 of the four highest measured constants, those of Nb₂O₅, SrTa₂O₆, LaLuO₃ and a bismuth borate.", "electronic_dielectric_constant": 4.18, "static_dielectric_constant": 13.4, "mean_born_charges_e": {"Ga": 2.9, "In": 3.21, "O": -2.08}}, "notes_on_the_results": {"remarks": ["1 of the 6 melts showed Bragg peaks at first, and ended amorphous only when cooled again, faster."]}, "run_times": ["r²SCAN+rVV10 relaxation, perturbation theory with a field and Allen–Feldman sums in our DFT code (100 atoms): 754 s on 16 vCPUs (AMD EPYC)."]}